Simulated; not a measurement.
{"formula": "CaSn2O5", "space_group": "P-1", "property": "spin–orbit splittings at the band edges", "method": {"name": "r²SCAN with spin–orbit coupling", "program": "dft", "known_error": "In our tests on 11 semiconductors with no atom heavier than tellurium, r²SCAN's split-off energies were typically 5% under the measured ones (in Carrier and Wei, arXiv:cond-mat/0403409), while its gaps are usually too narrow, and its spin splittings have had only one test against measurement (Sakano et al., arXiv:1205.3005)."}, "notes": ["The bands, and so the gap, were made self-consistent with spin–orbit coupling, with no atom moved.", "The crystal has an inversion, which with time reversal keeps every level twofold, so no band's spins are split.", "Coordinates of k are in the reciprocal axes of the conventional cell.", "The remaining notes are on the crystal's structure and ground state.", "The gap of an oxide of Zn, Cd, In or tetravalent Sn in r²SCAN is often half the real one."], "caution": "The crystal's structure or ground state is in some doubt; see the notes after the results.", "values": {"r²SCAN_gap_without_the_coupling_eV": 2.5, "r²SCAN_gap_with_the_coupling_eV": 2.5, "valence_top_at": "near k = (0.08, 0.5, −0.33)", "conduction_bottom_at": "Γ", "valence_spin_splitting_meV": 0, "valence_spin_splitting_coefficient_α_eV_Å": 0, "conduction_spin_splitting_meV": 0, "conduction_spin_splitting_coefficient_α_eV_Å": 0}, "structure": {"cell": {"a": 5.417, "b": 6.108, "c": 7.461, "alpha": 108.29, "beta": 92.13, "gamma": 114.24}, "sites": [["Ca", "2i", 0.3464, 0.7024, 0.2499], ["Sn", "1a", 0, 0, 0], ["Sn", "1b", 0, 0, 0.5], ["Sn", "2i", 0.3706, 0.7363, 0.7628], ["O", "2i", 0.0256, 0.669, 0.871], ["O", "2i", 0.2032, 0.0309, 0.2626], ["O", "2i", 0.263, 0.8581, 0.5656], ["O", "2i", 0.3036, 0.371, 0.6477], ["O", "2i", 0.407, 0.1786, 0.9767]], "relaxed_in": "r²SCAN", "starting_structure": "a guess, made by putting other elements into another crystal's structure, and relaxing or resizing it with learned potentials"}, "ground_state": {"method": "r²SCAN", "program": "dft", "energy_above_hull_meV_per_atom": 68, "magnetic_order": "none"}, "notes_on_the_results": {"notes": ["Without the coupling, neither edge is a threefold level that lies clear of the other bands, so no split-off energy is given.", "The remaining notes are on the crystal's structure and ground state.", "Learned potentials relaxed some other structures of this formula and put them higher, and DFT didn't calculate them, so one may still be lower."]}, "run_times": {"this_property": ["r²SCAN+SOC single point with band energies (16 atoms, 60 k-points, with a search for the band edges over many further k-points): 18 s on 16 vCPUs (AMD EPYC)."]}}